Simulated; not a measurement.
{"formula": "La3Pd2B2N3", "space_group": "I4/mmm", "property": "electric field gradients and quadrupole couplings", "method": {"name": "r²SCAN", "program": "dft", "known_error": "In our tests on 74 crystals, 83 quadrupole couplings of various elements lay typically 10% from the measured ones, and within 25% four times in five, though small ones can be far off."}, "notes": ["The gradients are for atoms at rest. Vzz is the tensor's principal value of largest size. A coupling is the size of eQVzz/h, for the isotope's tabulated quadrupole moment Q (Stone, IAEA, INDC(NDS)-0833, 2021). A site's number counts its element's sites in the structure's order."], "structure": {"cell": {"a": 3.82, "c": 20.964}, "sites": [["La", "2a", 0, 0, 0], ["La", "4e", 0, 0, 0.3775], ["Pd", "4d", 0, 0.5, 0.25], ["B", "4e", 0, 0, 0.1883], ["N", "2b", 0, 0, 0.5], ["N", "4e", 0, 0, 0.1211]], "relaxed_in": "r²SCAN", "starting_structure": "a calculated one from the Alexandria database"}, "values": {"sites": {"La1": {"Vzz_1e21_V_per_m2": -2.67, "asymmetry": 0.0, "isotope": "139La", "quadrupole_coupling_size_MHz": 13.3, "highest_NQR_line_MHz": 2.85}, "La2": {"Vzz_1e21_V_per_m2": -6.44, "asymmetry": 0.0, "isotope": "139La", "quadrupole_coupling_size_MHz": 32.1, "highest_NQR_line_MHz": 6.88}, "Pd": {"Vzz_1e21_V_per_m2": null}, "B": {"Vzz_1e21_V_per_m2": -2.22, "asymmetry": 0.0, "Vzz_axis": "along c (towards a neighbouring N)", "isotope": "11B", "quadrupole_coupling_size_MHz": 2.18, "highest_NQR_line_MHz": 1.09}, "N1": {"Vzz_1e21_V_per_m2": -0.56, "asymmetry": 0.0, "isotope": "14N", "quadrupole_coupling_size_MHz": 0.276, "highest_NQR_line_MHz": 0.207}, "N2": {"Vzz_1e21_V_per_m2": -2.69, "asymmetry": 0.0, "isotope": "14N", "quadrupole_coupling_size_MHz": 1.33, "highest_NQR_line_MHz": 0.998}}}, "ground_state": {"method": "r²SCAN", "program": "dft", "energy_above_hull_meV_per_atom": 71, "magnetic_order": "none"}, "notes_on_the_results": {"notes": ["In 10²¹ V/m², Vzz comes out as +8.04 (asymmetry 0.00) at Pd. That isn't given as a value, since it's what is left of large parts that cancel, on which our codes have disagreed.", "By Löwdin's projections, B's p orbital along the axis of Vzz holds 0.89 electrons, and the two across it 0.75 each on average. These counts move charge from anions to cations, so they compare only between sites with like neighbours, and to about 0.03 electron. In our tests an imbalance of under 0.2 electron followed the gradient poorly.", "At La1, La2, N1 and N2, a coarser mesh of k-points may change the gradient by up to a quarter, or by 0.04 × 10²¹ V/m² where it is small."]}, "run_times": {"this_property": ["r²SCAN single point with electric field gradients (10 atoms, 2,700 k-points): 15 s on 16 vCPUs (AMD EPYC).", "r²SCAN single point with electric field gradients (10 atoms, 1,152 k-points): 29 s on 4 vCPUs (AMD EPYC).", "r²SCAN single point (10 atoms, 675 k-points): 24 s on 4 vCPUs (AMD EPYC).", "Together these used 7.5 vCPU-minutes."]}}